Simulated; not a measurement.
{"formula": "Dy2O2(SO4)", "space_group": "C2/c", "property": "phonon spectrum", "method": {"name": "harmonic phonons by finite displacements in r²SCAN", "program": "Our DFT code for the forces and phonopy 4.13 for the interpolation, with our own scripts for the force constants and sums", "known_error": "In our tests of r²SCAN on insulators without moments, the highest optical frequency at Γ, without any longitudinal shift, was typically 1.3% from the measured one (91 crystals) and the entropy at 298 K 1.2% (62), with nine in ten within about 6 and 4%, but one soft polar mode was 30% too low."}, "notes": ["The force constants are from frozen waves at 6 distinct wavevectors, on a superlattice that is at least 8 Å across.", "The LO–TO splitting is from Born charges and ε∞ found by perturbation theory in our DFT code with r²SCAN.", "The optical frequencies at Γ are without the shift of the longitudinal modes.", "On a superlattice under 10 Å across the displacements may be off by 5% or more, since it has few of the long waves on which they rest.", "The sums over the modes are given whether or not the crystal survives to each temperature, and leave out anharmonicity and thermal expansion.", "The sums also lack the part of the 4f electrons that are held in the core.", "An instability between the calculated wavevectors could be missed, as could a weak one to a uniform strain.", "The Debye temperature is that of a Debye spectrum with the same mean frequency, and can lie far from the usual one, which rests on the sound waves.", "The dispersion's lines are in the reciprocal axes of the conventional cell, and run from Γ up to the wave that doubles the primitive cell. A point with * is interpolated, which is least sure for the lowest branches, and can make a real mode imaginary. At ζ = 0 the longitudinal modes have their shift for that direction. On a superlattice under 10 Å across, a low mode with * can be off by half or more, as one was in our test of HfVGe.", "Wavevectors q are in the reciprocal axes of the conventional cell.", "Our tests of these vibrations against measurement had no crystal with a partly filled 4f shell in the core.", "The remaining notes are on the crystal's structure and ground state.", "Dy is calculated as trivalent, with its 4f electrons held in the core, so their moment and levels are left out. Its PAW file is pslibrary's, regenerated with an added f projector that was set by agreement with VASP.", "The gap in r²SCAN is usually too narrow, but the 4f levels that are left out, above all Pr's and Tb's, can really lie inside a wide gap, and make the real one narrower still."], "values": {"has_imaginary_modes": false, "highest_frequency_cm-1": 1240, "optical_frequencies_at_gamma_cm-1": [79, 95, 103, 111, 128, 130, 131, 132, 163, 172, 173, 177, 178, 194, 194, 196, 197, 202, 214, 221, 271, 325, 357, 367, 384, 413, 419, 452, 470, 482, 488, 491, 494, 501, 505, 531, 548, 597, 600, 610, 642, 646, 649, 994, 1005, 1049, 1116, 1117, 1143, 1176, 1178], "highest_longitudinal_frequency_at_gamma_cm-1": 1240, "frequencies_at_zone_boundary_cm-1": {"q = (1, 0, 0)": [48, 52, 82, 99, 101, 108, 113, 114, 118, 130, 134, 136, 167, 175, 176, 194, 195, 195, 196, 202, 203, 219, 248, 269, 330, 361, 362, 374, 423, 427, 455, 472, 487, 489, 497, 499, 502, 516, 547, 554, 597, 602, 610, 640, 648, 664, 994, 1005, 1049, 1116, 1119, 1143, 1176, 1239], "q = (0, 0, 1/2)": [53, 53, 70, 70, 97, 97, 125, 125, 148, 148, 153, 153, 164, 164, 168, 168, 189, 189, 190, 190, 205, 205, 254, 254, 342, 342, 393, 393, 443, 443, 472, 472, 489, 489, 492, 492, 512, 512, 540, 540, 599, 599, 636, 636, 647, 647, 999, 999, 1111, 1111, 1131, 1131, 1183, 1183], "q = (1, 0, 1/2)": [57, 57, 76, 76, 95, 95, 125, 125, 141, 141, 153, 153, 169, 169, 172, 172, 189, 189, 194, 194, 205, 205, 256, 256, 340, 340, 396, 396, 449, 449, 472, 472, 478, 478, 490, 490, 502, 502, 534, 534, 599, 599, 634, 634, 655, 655, 999, 999, 1099, 1099, 1126, 1126, 1197, 1197], "q = (1/2, 1/2, 0)": [85, 98, 101, 103, 108, 114, 118, 132, 145, 150, 153, 167, 174, 177, 184, 184, 189, 196, 198, 206, 212, 218, 225, 265, 338, 340, 342, 345, 408, 411, 433, 440, 442, 471, 487, 499, 534, 535, 586, 588, 621, 624, 629, 630, 647, 648, 990, 1009, 1079, 1094, 1135, 1171, 1172, 1190], "q = (1/2, 1/2, 1/2)": [93, 97, 98, 103, 107, 115, 123, 127, 144, 150, 151, 160, 179, 179, 184, 190, 191, 193, 201, 202, 214, 220, 240, 243, 344, 347, 347, 352, 400, 403, 420, 425, 453, 458, 490, 490, 564, 566, 570, 571, 620, 623, 633, 633, 648, 648, 998, 998, 1084, 1084, 1162, 1168, 1171, 1174]}, "dispersion_cm-1": {"(ζ, 0, 0)": {"ζ = 0": [0, 0, 0, 79, 95, 104, 111, 128, 130, 131, 132, 163, 172, 177, 178, 194, 194, 196, 197, 202, 208, 214, 247, 271, 325, 357, 368, 384, 419, 430, 452, 470, 482, 488, 491, 501, 505, 531, 546, 548, 597, 600, 610, 642, 646, 665, 994, 1005, 1049, 1115, 1117, 1143, 1176, 1241], "ζ = 1/2*": [31, 35, 65, 82, 89, 104, 110, 121, 126, 133, 136, 161, 162, 171, 185, 191, 192, 195, 195, 205, 207, 217, 248, 270, 327, 359, 365, 379, 421, 428, 454, 475, 482, 485, 496, 499, 503, 529, 547, 548, 597, 601, 610, 642, 646, 664, 994, 1005, 1049, 1115, 1118, 1143, 1176, 1240], "ζ = 1": [48, 52, 82, 99, 101, 108, 113, 114, 118, 130, 134, 136, 167, 175, 176, 194, 195, 195, 196, 202, 203, 219, 248, 269, 330, 361, 362, 374, 423, 427, 455, 472, 487, 489, 497, 499, 502, 516, 547, 554, 597, 602, 610, 640, 648, 664, 994, 1005, 1049, 1116, 1119, 1143, 1176, 1239]}, "(0, ζ, 0)": {"ζ = 0": [0, 0, 0, 84, 95, 103, 111, 128, 131, 131, 152, 163, 172, 173, 177, 182, 194, 195, 196, 197, 202, 214, 221, 271, 357, 367, 374, 384, 413, 452, 470, 482, 487, 491, 494, 501, 505, 511, 531, 550, 600, 610, 622, 642, 646, 649, 997, 1005, 1049, 1117, 1143, 1176, 1178, 1178], "ζ = 1/2*": [82, 99, 102, 106, 109, 113, 122, 128, 136, 151, 160, 166, 176, 180, 181, 183, 187, 194, 201, 207, 211, 217, 224, 265, 339, 341, 341, 345, 408, 412, 433, 440, 441, 472, 487, 499, 531, 539, 585, 588, 621, 624, 629, 630, 646, 649, 990, 1009, 1079, 1094, 1135, 1170, 1175, 1189], "ζ = 1": [48, 52, 82, 99, 101, 108, 113, 114, 118, 130, 134, 136, 167, 175, 176, 194, 195, 195, 196, 202, 203, 219, 248, 269, 330, 361, 362, 374, 423, 427, 455, 472, 487, 489, 497, 499, 502, 516, 547, 554, 597, 602, 610, 640, 648, 664, 994, 1005, 1049, 1116, 1119, 1143, 1176, 1239]}, "(0, 0, ζ)": {"ζ = 0": [0, 0, 0, 79, 95, 107, 111, 128, 130, 131, 155, 163, 172, 177, 178, 180, 194, 194, 196, 197, 202, 219, 224, 271, 325, 357, 384, 405, 419, 452, 470, 482, 485, 488, 491, 501, 505, 516, 531, 548, 597, 600, 626, 642, 646, 651, 994, 1005, 1108, 1115, 1117, 1143, 1176, 1189], "ζ = 1/4*": [26, 37, 58, 74, 93, 100, 119, 129, 135, 136, 158, 163, 164, 171, 180, 181, 183, 186, 193, 195, 200, 216, 236, 266, 330, 353, 387, 401, 427, 453, 472, 476, 486, 486, 493, 498, 503, 525, 527, 546, 597, 600, 629, 642, 645, 650, 996, 1003, 1109, 1114, 1121, 1139, 1178, 1187], "ζ = 1/2": [53, 53, 70, 70, 97, 97, 125, 125, 148, 148, 153, 153, 164, 164, 168, 168, 189, 189, 190, 190, 205, 205, 254, 254, 342, 342, 393, 393, 443, 443, 472, 472, 489, 489, 492, 492, 512, 512, 540, 540, 599, 599, 636, 636, 647, 647, 999, 999, 1111, 1111, 1131, 1131, 1183, 1183]}}, "density_of_states": {"bin_width_cm-1": 100, "percent_of_modes": [8, 27, 9, 8, 15, 8, 11, 0, 0, 2, 4, 8, 0]}, "mean_frequency_cm-1": 438, "mean_frequency_by_element_cm-1": {"Dy": 137, "S": 700, "O": 495}, "debye_temperature_of_the_mean_frequency_K": 841, "widest_gap_cm-1": 325, "branch_groups": [{"branches": 24, "range_cm-1": [0, 271], "kinetic_energy_percent": {"Dy": 49, "O": 43}}, {"branches": 16, "range_cm-1": [325, 588], "kinetic_energy_percent": {"O": 97}}, {"branches": 6, "range_cm-1": [597, 665], "kinetic_energy_percent": {"O": 79, "S": 21}}, {"branches": 2, "range_cm-1": [990, 1009], "kinetic_energy_percent": {"O": 98}}, {"branches": 6, "range_cm-1": [1049, 1240], "kinetic_energy_percent": {"O": 57, "S": 43}}], "zero_point_energy_meV_per_atom": 81.5, "vibrational_free_energy_meV_per_atom": {"50 K": 81, "100 K": 80, "200 K": 70, "298 K": 54, "600 K": -29, "1000 K": -191}, "vibrational_entropy_J_per_K_mol_atoms": {"50 K": 1.4, "100 K": 5.2, "200 K": 12.7, "298 K": 18.9, "600 K": 32.9, "1000 K": 44.6}, "isochoric_heat_capacity_J_per_K_mol_atoms": {"50 K": 3.2, "100 K": 7.9, "200 K": 13.9, "298 K": 17.4, "600 K": 22.1, "1000 K": 23.8}, "isochoric_specific_heat_at_298_K_J_per_g_K": 0.346, "mean_on_site_force_constant_N_per_m": {"Dy": 225, "S": 1262, "O": 313}, "rms_displacement_along_one_axis_at_298_K_Å": {"Dy": 0.069, "S": 0.068, "O": 0.088}, "rms_displacement_along_one_axis_at_0_K_Å": {"Dy": 0.03, "S": 0.039, "O": 0.057}, "rms_displacement_by_axis_at_298_K_Å": {"Dy": {"a": 0.074, "b": 0.066, "c": 0.067}, "S": {"a": 0.072, "b": 0.065, "c": 0.069}, "O": {"a": 0.093, "b": 0.086, "c": 0.085}}}, "structure": {"cell": {"a": 13.353, "b": 4.142, "c": 7.99, "beta": 107.94}, "sites": [["Dy", "8f", 0.1713, 0.0094, 0.0846], ["S", "4e", 0, 0.4449, 0.25], ["O", "8f", 0.0004, 0.2321, 0.4002], ["O", "8f", 0.0951, 0.3545, 0.7982], ["O", "8f", 0.2452, 0.481, 0.6229]], "relaxed_in": "r²SCAN", "starting_structure": "a calculated one from the Open Quantum Materials Database"}, "ground_state": {"method": "r²SCAN", "program": "our DFT code", "energy_above_hull_meV_per_atom": 0, "magnetic_order_without_4f_moments": "none"}, "notes_on_the_results": {"notes": ["The zone's boundary is listed only where a wave doubles the cell. The softest mode there has 91% of its kinetic energy on Dy, and moves the atoms mostly along b."]}, "run_times": {"this_property": ["Our DFT code, r²SCAN single point, 29 runs (18 atoms, 64 k-points): 22 to 32 s each on 4 vCPUs (AMD EPYC), summing to 13 min.", "Our DFT code, r²SCAN single point, 96 runs (36 atoms, 32 k-points): 14 to 26 s each on 16 vCPUs, summing to 29 min.", "Our DFT code, r²SCAN DFPT permittivity and Born charges with their ground state (18 atoms, 60 k-points): 93 s on 16 vCPUs (Intel Xeon).", "phonopy, phonon spectrum and thermal properties from given force constants (18 atoms): 26 s on 4 vCPUs (Intel Xeon).", "phonopy, phonon density of states from given force constants (18 atoms): 14 s on 4 vCPUs (Intel Xeon).", "phonopy, phonon dispersion from given force constants (18 atoms): 1 s on 4 vCPUs (Intel Xeon).", "Together these used 9.0 vCPU-hours."]}}